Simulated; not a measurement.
{"formula": "BiZn2SbO6", "space_group": "R3", "property": "spontaneous polarisation and its reversal", "method": {"name": "r²SCAN, by the Berry phase along a path from a relaxed non-polar structure, at 0 K", "program": "The DFT code, with our own scripts for that structure, the path, the branch and the barrier", "known_error": "In our tests on 22 ferroelectric phases, the polarisation at 0 K was typically 28% from the one measured at finite temperature and usually too high, by half or more in all five with barriers under 5 meV per atom. At worst it was 6.6 times the measured one in SrBi₂Ta₂O₉ and 3.5 times in Sn₂P₂S₆, or 1.9 and 2.3 times other published values, which we took up only after seeing those misses. No measurement tests the barrier or the field."}, "notes": ["The polarisation is the change from the reference, a non-polar structure halfway to the reversed crystal, on the one branch that the Berry phase follows over 6 points of a path from there to the crystal, which are interpolated and not relaxed. It is the charge that this route carries, and one that moves other atoms, or turns whole molecules, can give another size or the opposite sign.", "The reference was relaxed with its symmetry held, and is given with its own axes, origin and order of sites.", "The shifts of the crystal's sites run from the reference to the crystal, and are measured from the mean of the O atoms.", "The reference is the top of the path. Another route could be easier.", "The ideal field comes from the path's steepest slope of the energy against the polarisation, with the whole crystal turning over at once. Real crystals switch at far lower fields, by moving the walls between domains, if they don't break down first.", "Of four far references that were found, DFT was given only the two that a learned potential, PET-OMat, chose after relaxing each itself. No value here is the potential's.", "References were sought only in the crystal's primitive cell. An antipolar order that needs a larger cell wasn't tried, and could lie far lower, even below the crystal.", "Where a cation has a lone pair, as Pb, Bi and Sn can, r²SCAN can greatly overstate the polar distortion, as it did in PbTiO₃ and Sn₂P₂S₆.", "The values leave out spin–orbit coupling.", "The remaining notes are on the crystal's structure and ground state.", "With spin–orbit coupling a gap in r²SCAN is usually too narrow, so it needn't be nearer the real one than the gap without."], "caution": "Some of these results are doubtful; see the notes after them.", "values": {"spontaneous_polarisation_μC_per_cm2": 36.9, "switching_barrier_upper_bound_meV_per_atom": 2.2, "polar_well_depth_upper_bound_meV_per_atom": 2.2, "ideal_switching_field_upper_bound_MV_per_cm": 1.3, "its_components_along_the_axes_μC_per_cm2": {"c": -37.0}, "quanta_between_branches_μC_per_cm2": {"c": 195}, "shifts_along_the_polarisation_Å": {"Bi": 0.31, "Zn1": 0.25, "Zn2": 0.47, "Sb": 0.02, "O1": -0.01, "O2": 0.01}, "reference_band_gap_eV": 2.72, "reference_energy_above_the_crystal_meV_per_atom": 2.2, "reference_structure": {"space_group": "R-3", "cell": {"a": 5.325, "c": 16.027}, "sites": [["Bi", "3a", 0, 0, 0], ["Zn", "6c", 0, 0, 0.1999], ["Sb", "3b", 0, 0, 0.5], ["O", "18f", 0.0101, 0.3607, 0.2344]]}}, "structure": {"cell": {"a": 5.329, "c": 16.085}, "sites": [["Bi", "3a", 0, 0, 0], ["Zn", "3a", 0, 0, 0.2034], ["Zn", "3a", 0, 0, 0.79], ["Sb", "3a", 0, 0, 0.5177], ["O", "9b", 0.0012, 0.6907, 0.5876], ["O", "9b", 0.0294, 0.3424, 0.1171]], "relaxed_in": "r²SCAN", "starting_structure": "a calculated one from the Alexandria database"}, "ground_state": {"method": "r²SCAN", "program": "dft", "energy_above_hull_meV_per_atom": 60, "magnetic_order": "none"}, "notes_on_the_results": {"notes": ["The path has a gap at every point that was calculated.", "The search went on to far references, which take a large shear, or a shift of over 1.2 Å for some atom or 0.56 Å as a root mean square. Their paths' values are printed only for comparison, since a real crystal may well not switch by so long a route.", "A far one, in space group R32, lies 354 meV per atom above the crystal. Its unrelaxed path's barrier is 354 meV per atom, and it carries 159 μC/cm².", "A far one, in space group R32, lies 218 meV per atom above the crystal. It gives no polarisation, since a point on the way to it couldn't be calculated.", "The remaining notes are on the crystal's structure and ground state.", "Without spin–orbit coupling, a wide gap in r²SCAN of an oxide of Bi is typically within about 10% of the measured edge of absorption."]}, "run_times": {"this_property": ["r²SCAN relaxation, 4 runs (10 atoms): from 21 s (81 k-points, 8 steps) to 54 s (108 k-points, 14 steps) on 4 vCPUs (Intel Xeon), summing to 2.3 min.", "r²SCAN single point, 3 runs (10 atoms): from 20 s (7×7×7 k-mesh) to 26 s (320 k-points) on 4 vCPUs (Intel Xeon), summing to 69 s.", "r²SCAN single point with band energies, 9 runs (10 atoms): from 13 s (108 k-points, bands at 22 k-points) to 33 s (6×6×6 k-mesh, bands at 112 k-points) on 4 vCPUs (Intel Xeon), summing to 2.8 min.", "r²SCAN single point with Berry-phase polarisation, 22 runs (10 atoms): from 12 s (5×5×5 k-mesh) to 44 s (8×8×8 k-mesh) on 4 vCPUs (Intel Xeon), summing to 12 min.", "The learned potential PET-OMat, screening of polarisation-switching paths (10 atoms, 4 paths): 14 s on 4 vCPUs (AMD EPYC).", "r²SCAN single point with Berry-phase polarisation, stopped by an error, 2 runs (10 atoms, 7×7×7 k-mesh): 15 to 23 s each on 16 vCPUs (Intel Xeon).", "Together these used 82 vCPU-minutes."]}}